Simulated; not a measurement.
{"formula": "WMn4Ru", "space_group": "F-43m", "property": "magnetic ground state among collinear orders", "method": {"name": "r²SCAN", "program": "dft", "known_error": "On metals of V to Ni other than oxides and halides in our tests, it told rightly whether a magnet has a net moment or is an antiferromagnet in 82 of 96, made strong magnets' net moments 14% too large on average, and gave moments to 13 of 22 that have no magnetic order. Its competing phases and elements may have used any of our builds. Put on one zero, their energies agreed within 0.13 meV per atom in nine of ten, but about one magnetic run in fifty ended in another state."}, "notes": ["The moments are spins alone, and a site's is that within a sphere whose radius is about 0.4 of its atom's shortest bond.", "The values with spin–orbit coupling rest on a further run, with no atom moved and the spins started along c. All the others leave it out.", "Plain r²SCAN's moments in the antiferromagnetic metals that we tested were about right where the measured ones are large, but 1 to 2 μB too high where those are about 2 μB or less. Plain r²SCAN also gives moments, small or large, to many metals that have no magnetic order."], "caution": "Some of these results are doubtful; see the notes after them.", "values": {"magnetic_order": "antiferromagnetic", "kind_of_order_is_decided_in_this_method": true, "net_moment_μB_per_formula_unit": 0.0, "site_moments_μB": {"Mn": [2.23, -2.23]}, "with_spin_orbit": {"sizes_of_spin_moments_μB": {"Mn": 2.23}}, "without_it_on_the_same_k_points": {"sizes_of_spin_moments_μB": {"Mn": 2.23}}, "list_of_orders": [{"order": "the ground state's order (spins opposed in 2/3 of the Mn–Mn pairs at 2.36 Å, 2/3 at 2.38 Å and 2/3 at 4.11 Å)", "energy_meV_per_magnetic_atom": -207}, {"order": "spins opposed in 2/3 of the Mn–Mn pairs at 2.36 Å, 2/3 at 2.38 Å and 1/3 at 4.11 Å", "energy_meV_per_magnetic_atom": -156}, {"order": "spins opposed in 2/3 of the Mn–Mn pairs at 2.36 Å, none at 2.38 Å and 2/3 at 4.11 Å", "energy_meV_per_magnetic_atom": -150}, {"order": "spins opposed in none of the Mn–Mn pairs at 2.36 Å, half at 2.38 Å and half at 4.11 Å", "energy_meV_per_magnetic_atom": -57}, {"order": "parallel spins", "energy_meV_per_magnetic_atom": 0}]}, "structure": {"cell": {"a": 6.711}, "sites": [["W", "4a", 0, 0, 0], ["Mn", "16e", 0.6246, 0.6246, 0.6246], ["Ru", "4c", 0.25, 0.25, 0.25]], "relaxed_in": "r²SCAN", "starting_structure": "a calculated one from the Alexandria database"}, "ground_state": {"method": "r²SCAN", "program": "dft", "energy_above_hull_meV_per_atom": 237}, "notes_on_the_results": {"notes": ["By their coarse meshes of k-points, the list's energies can be several meV off.", "Spins are opposed in 2/3 of the Mn–Mn pairs at 2.36 Å and in 2/3 at 2.38 Å. The spins form alternating (100) layers, 1.7 Å apart.", "This is the lowest state found from 21 collinear starts. The list's distances and energies, per Mn, are from rougher runs with fewer k-points, on one structure close to the final one. With the two compared states relaxed and with the full k-points, this state lies 175 meV per Mn below the state without moments. The list leaves out further states, from −47 up.", "In its magnetic order, a distortion strains the crystal by up to 1.5%, which is averaged out in the structure that is given."]}}